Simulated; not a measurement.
{"formula": "Mg3SeS2", "space_group": "Immm", "property": "point defect", "of": {"defect": "V on Mg's site", "site": ["Mg", "4i", 0, 0, 0.3254]}, "method": {"name": "HSE06 supercell at one k-point, with the atoms held where r²SCAN left them after a search in PBEsol, and corrected for its size", "program": "VASP 6.6.1, with our DFT code for the band gap and the permittivities, and pydefect 0.10.1 for the correction", "known_error": "Twelve levels of V to Ni in five semiconductors, none an oxide or halide, lay 0.2 eV too near the valence band on average and up to 0.75."}, "notes": ["VASP then ran HSE06 on four of the defect's structures and on the perfect cell, with the atoms held. Those are the states that were stable in r²SCAN or might become so, with any other spin that lay lowest in PBEsol but that neither of the two could hold, and the hybrid hasn't tested any other charge. The valence-band top is the perfect cell's highest level, moved by r²SCAN's step from its k-point to the true top, and the gap of 3.2 eV is HSE06's by our DFT code.", "Where V has a partly filled d or f shell, its levels are less sure, since its structures and spins come from semilocal functionals, and a hybrid too can misplace such a shell.", "Only the nearest neighbours are listed, so longer bonds may be left out.", "The remaining notes are on the crystal's structure and ground state.", "The gap in r²SCAN is typically 20 to 30% too narrow, by our tests."], "caution": "Some of these results are doubtful; see the notes after them.", "structure": {"cell": {"a": 3.74, "b": 5.302, "c": 11.236}, "sites": [["Mg", "2a", 0, 0, 0], ["Mg", "4i", 0, 0, 0.3254], ["Se", "2d", 0.5, 0, 0.5], ["S", "4j", 0.5, 0, 0.1665]], "relaxed_in": "r²SCAN", "starting_structure": "a calculated one from the Alexandria database"}, "values": {"host_band_gap_eV": 3.22, "stable_charges": [1, 0], "transition_levels": [{"charges": "+1/0", "above_valence_band_eV": 0.97, "below_conduction_band_eV": 2.25}]}, "ground_state": {"method": "r²SCAN", "program": "our DFT code", "energy_above_hull_meV_per_atom": 15, "magnetic_order": "none"}, "notes_on_the_results": {"notes": ["Charges from +3 to −1 were calculated, in a supercell of 54 atoms whose images lie 11.2 Å apart. There, at one mean-value k-point, away from Γ, VASP relaxed 29 defect structures with PBEsol, and then, with r²SCAN, the best at each charge that the defect held. A relaxation stops, often at its first step in the second functional, once it is predicted to gain under 4 meV more in the first or 8 meV in the second, and that gain is counted. One that runs out of steps may have up to 50 meV left. The size correction (after Kumagai and Oba) uses a static permittivity of 15.5 to 17.0 by axis. Of two sites it is on the one that is lowest at a charge of +3, by 0.19 eV in PBEsol. Its other charges were started only there, and on another site its levels may differ.", "As the Fermi level rises through the gap, the defect's charge goes from +1 to 0. (+1/0) lies 0.97 eV above the valence-band top and 2.25 eV below the conduction-band bottom. No negative state was found to be stable in the gap.", "Counting from the valence-band top, the study from r²SCAN's energies, in the same gap, has (+2/+1) at 0.15 eV; (+1/0) at 1.11 eV.", "At a charge of +1, with two unpaired electrons and 94% of the atoms' spin on one V, it has 4 S at 2.47 to 2.55 Å and 2 Se at 2.62 Å, where Mg had 4 S at 2.59 to 2.65 Å and 2 Se at 2.71 Å. At a charge of 0, with three unpaired electrons and 98% of the atoms' spin on one V, it has 4 S at 2.58 to 2.62 Å and 2 Se at 2.68 Å, where Mg had 4 S at 2.59 to 2.65 Å and 2 Se at 2.71 Å.", "HSE06 often makes so wide a gap too narrow, by a few tenths of an eV or, in the widest, by over 2 eV, so levels may lie further from one edge or both than is given, and one just inside the true gap may be missed."]}, "run_times": {"this_property": ["Our DFT code, r²SCAN single point (6 atoms, 72 k-points): 7 s on 4 vCPUs (AMD EPYC).", "Our DFT code, HSE06 single point with band energies (6 atoms, 72 k-points, bands at 1 k-point): 22 s on 16 vCPUs (AMD EPYC).", "Our DFT code, r²SCAN single point with band energies (6 atoms, 243 k-points, bands at 4 k-points): 10 s on 4 vCPUs (AMD EPYC).", "Our DFT code, r²SCAN DFPT Γ-point phonons, permittivity and Born charges with their ground state (6 atoms, 135 k-points, further k-points of its own for the field's response): 13 s on 16 vCPUs (AMD EPYC).", "pydefect, finite-size charge corrections, 32 runs: 2 to 4 s each on 4 vCPUs, summing to 80 s.", "Its runs, timed or not, include those on the perfect crystal, and the semilocal search for the defect's structures."]}}